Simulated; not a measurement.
{"formula": "Ca7Pd2Ag2", "space_group": "Imm2", "property": "plasma frequency and Fermi velocity", "method": {"name": "r²SCAN", "program": "The DFT code and BoltzTraP2 26.3.1", "known_error": "In our tests on 28 metals, its plasma frequencies missed the measured ones by 13% in the median and were mostly too high, most of all in the magnets Fe and FeSn, at 1.7 and 2.6 times the measured."}, "notes": ["BoltzTraP2 interpolated the bands from 305 irreducible k-points. The sums over the Fermi surface are at 300 K, without spin–orbit coupling. The plasma frequency is Drude's, unscreened. All electrons are taken to have one mean free path λ, which isn't calculated. Correlations that make electrons heavier are left out."], "values": {"plasma_frequency_eV": 3.22, "rms_fermi_velocity_1e5_m_per_s": 4.91, "resistivity_times_mean_free_path_1e-16_ohm_m2": 24.7, "lowest_plasma_frequency_eV": 3.11, "highest_plasma_frequency_eV": 3.41, "resistivity_times_mean_free_path_along_best_axis_1e-16_ohm_m2": 23.1, "resistivity_times_mean_free_path_along_worst_axis_1e-16_ohm_m2": 25.6}, "structure": {"cell": {"a": 4.148, "b": 15.682, "c": 9.686}, "sites": [["Ca", "2a", 0, 0, 0], ["Ca", "4d", 0, 0.1192, 0.4107], ["Ca", "4d", 0, 0.3138, 0.6174], ["Ca", "4d", 0, 0.3597, 0.2472], ["Pd", "4d", 0, 0.2381, 0.9162], ["Ag", "2a", 0, 0, 0.6709], ["Ag", "2b", 0, 0.5, 0.7411]], "relaxed_in": "r²SCAN", "starting_structure": "a calculated one from the Alexandria database"}, "ground_state": {"method": "r²SCAN", "program": "dft", "energy_above_hull_meV_per_atom": 35, "magnetic_order": "none"}, "notes_on_the_results": {"notes": ["The plasma frequency is 3.41 eV along a, 3.11 along c and 3.11 along b, with a root mean square of 3.22. On their own k-mesh, these sums have 0.47 states per eV and atom at the Fermi level.", "The resistivity times λ is 23.1 × 10⁻¹⁶ Ω m² along a, 25.4 along c and 25.6 along b, with a harmonic mean of 24.7."]}, "run_times": {"this_property": ["r²SCAN single point with band energies, 5 runs (11 atoms, 144 k-points): from 17 s (bands at 48 k-points) to 56 s (bands at 320 k-points) on 16 vCPUs (AMD EPYC), summing to 3.5 min.", "BoltzTraP2, band interpolation and Boltzmann transport, 3 runs (11 atoms, 7 bands): from 3 s (48 irreducible k-points) to 4 s (305 irreducible k-points) on 4 vCPUs (AMD EPYC), summing to 10 s.", "Together these used 56 vCPU-minutes."]}}